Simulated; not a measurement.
{"material": "V₂C on AlSb(001)", "family": "metallic compounds on III–V and II–VI semiconductors", "design": {"semiconductor": "AlSb", "face": "(001)", "contact": "V2C"}, "name": "V₂C on AlSb(001)", "semiconductor": "AlSb", "semiconductor_face": "(001)", "contact": "V2C", "contact_structure": "relaxed from COD 1533881", "contact_space_group": "Pbcn", "spin": "none, so any magnetic order is left out", "terminating_element": null, "segregated_element": null, "method": "Periodic cells of alternating semiconductor and contact, each with two interfaces and its own orientation of the contact, which takes the strain. The learned potential PET-MAD chose each cell's endings and arrangement. Our DFT code then relaxed all but the semiconductor's middle in r²SCAN (PAW, 480 eV). A barrier joins r²SCAN's Fermi level to the bulk's HSE06 band edges through the electrostatic potential in that middle, with spin–orbit coupling in the valence edge. It and the interface energy are means of the cell's two interfaces. The interface energy is against the bulk semiconductor and the strained contact, whose strain energy is the learned potential's, at the chemical potentials given, and against the pure element for any added atoms. A relaxation has settled once its forces are under 0.12 eV/Å and the next step promises under 0.03 eV, or once they are under 0.35 eV/Å and two steps have gained under 0.03 eV.", "check_against_measurements": {"summary": "This method failed its comparison with measurements on such contacts. Against 47 published barriers of cleanly laid contacts on III–V crystals, nearly all pure metals and two on an antimony-covered face, it was 0.30 eV off (root mean square), and 0.19 eV too low on average. The difference between two contacts on one crystal was 0.22 eV off, which is worse than the 0.17 eV of predicting none, though the difference between two semiconductors under one metal did beat that. These compounds, the ordered alloys and interface energies are unchecked. So these values are this method's, and aren't known to be a real contact's.", "properties": {}}, "notes": ["with one cell, the barrier is that of the arrangement found, and another search could give a different one", "every interface is clean and at 0 K; the search lets the outer 3 to 4 Å of each crystal mix, which for a reactive metal can take up most or all of the contact, as that may be only 11 Å thick", "the search is short and can miss the lowest arrangement, and the barriers have no image lowering or band bending", "the k-mesh is shifted to leave out the zone's centre, so states at a band's very edge aren't sampled; a negative barrier means that the Fermi level lies in the band, and its size is rough", "VASP supplied the band edges' small steps from the k-mesh to the true extrema, and the spin–orbit shift"], "electron_barrier_eV": 0.99, "hole_barrier_eV": 0.58, "hse06_band_gap_eV": 1.57, "interface_energy_J_per_m2": 1.26, "values_are": "means over the cells", "cells_without_a_result": 0, "barrier_standard_error_eV": 0.14, "barrier_standard_error_is": "from the 0.14 eV by which such a contact's cells usually scatter", "chemical_potentials_against_the_elements_eV": {"Al": -0.27, "Sb": -0.27, "V": -0.45, "C": -0.9}, "cells": [{"contact_face": "(110)", "contact_strains_percent": [6.2, -1.5], "area_angstrom2": 114.6, "formula": "C36Al50Sb54V84", "electron_barrier_eV": 0.99, "hole_barrier_eV": 0.58, "interface_energy_J_per_m2": 1.26, "k_mesh": [4, 2, 1], "largest_force_eV_per_angstrom": 0.012, "relaxation_settled": true, "thickest_mixed_layer_angstrom": 0.0, "contact_atoms": 120, "contact_atoms_over_3.6_angstrom_from_the_semiconductors": 67, "structure_from_the_learned_potential": {"lattice_angstrom": [[8.74, 0.0, 0.0], [0.0, 13.11, 0.0], [1.869, -0.378, 38.004]], "species": ["V", "V", "V", "V", "V", "C", "C", "C", "V", "C", "C", "C", "V", "V", "V", "C", "C", "C", "C", "V", "V", "C", "V", "C", "V", "V", "V", "V", "V", "V", "V", "V", "V", "V", "V", "V", "Sb", "Sb", "Sb", "Sb", "Sb", "Sb", "Al", "Al", "Al", "Al", "Al", "Al", "Al", "Sb", "Sb", "Sb", "Sb", "Sb", "Sb", "Al", "Al", "Al", "Al", "Al", "Al", "Sb", "Sb", "Sb", "Sb", "Sb", "Sb", "Al", "Al", "Al", "Al", "Al", "Al", "Sb", "Sb", "Sb", "Sb", "Sb", "Sb", "Al", "Al", "Al", "Al", "Al", "Al", "Sb", "Sb", "Sb", "Sb", "Sb", "Sb", "Al", "Al", "Al", "Al", "Al", "Al", "Sb", "Sb", "Sb", "Sb", "Sb", "Sb", "Al", "Al", "Al", "Al", "Al", "Al", "Sb", "Sb", "Sb", "Sb", "Sb", "Sb", "Al", "Al", "Al", "Al", "Al", "Al", "Sb", "Sb", "Sb", "Sb", "Sb", "Sb", "Al", "Al", "Al", "Al", "Al", "Al", "Al", "Sb", "Sb", "Sb", "Sb", "Sb", "Sb", "V", "V", "V", "V", "V", "V", "V", "V", "V", "V", "V", "V", "C", "V", "V", "C", "C", "V", "C", "V", "C", "C", "V", "V", "V", "C", "C", "C", "V", "C", "C", "C", "V", "V", "V", "V", "V", "V", "V", "V", "V", "V", "V", "V", "V", "V", "V", "V", "V", "V", "V", "V", "V", "V", "C", "C", "C", "C", "C", "C", "C", "C", "C", "C", "C", "C", "V", "V", "V", "V", "V", "V", "V", "V", "V", "V", "V", "V", "V", "V", "V", "V", "V", "V"], "cartesian_positions_angstrom": [[7.566, 1.061, -16.926], [1.742, 9.833, -16.911], [8.577, 6.145, -16.896], [4.653, 5.47, -16.873], [5.68, 10.51, -16.875], [0.81, 1.362, -16.899], [3.72, 3.61, -16.886], [0.803, 7.963, -16.891], [2.778, 1.773, -16.87], [3.713, 10.133, -16.866], [6.626, 12.329, -16.86], [6.619, 5.752, -16.851], [0.392, 3.217, -16.074], [6.206, 7.605, -16.022], [2.293, 6.866, -16.02], [1.299, 5.088, -16.004], [7.169, 2.886, -15.98], [7.167, 9.452, -15.996], [1.353, 11.646, -15.978], [8.116, 11.256, -15.988], [3.314, 11.964, -15.975], [4.252, 7.285, -15.966], [5.191, 2.534, -15.968], [4.242, 0.714, -15.952], [2.87, 4.165, -15.212], [1.058, 0.408, -15.17], [0.008, 8.521, -15.171], [3.938, 9.162, -15.126], [6.924, 4.746, -15.093], [5.825, 12.896, -15.09], [7.423, 1.698, -14.388], [6.275, 9.907, -14.292], [1.486, 10.549, -14.28], [0.409, 5.371, -14.267], [4.356, 6.484, -14.143], [3.657, 1.297, -14.146], [1.216, 2.641, -13.512], [2.015, 7.862, -13.504], [7.056, 7.106, -13.488], [4.828, 3.817, -13.481], [8.03, 12.1, -13.39], [4.043, 11.396, -13.354], [7.446, 3.596, -12.57], [5.743, 1.216, -12.442], [1.906, 10.845, -11.64], [6.268, 10.854, -11.636], [2.979, 1.899, -11.549], [3.08, 6.556, -11.374], [5.74, 6.697, -11.224], [2.377, 4.241, -10.181], [6.687, 4.444, -10.112], [6.274, 13.078, -10.088], [2.002, 13.03, -10.047], [2.288, 8.742, -9.966], [6.526, 8.844, -9.906], [0.145, 4.4, -8.599], [8.55, 0.055, -8.566], [4.462, 4.296, -8.535], [0.054, 8.728, -8.488], [4.171, 13.058, -8.481], [4.383, 8.788, -8.35], [4.368, 2.149, -6.956], [4.395, 6.501, -6.968], [4.358, 10.96, -6.87], [-0.014, 2.224, -7.002], [0.027, 6.536, -6.97], [-0.017, 10.963, -6.993], [6.555, 10.925, -5.408], [6.555, 2.185, -5.408], [6.555, 6.555, -5.408], [2.185, 10.925, -5.408], [2.185, 2.185, -5.408], [2.185, 6.555, -5.408], [6.555, 0.0, -3.863], [6.555, 4.37, -3.863], [6.555, 8.74, -3.863], [2.185, 0.0, -3.863], [2.185, 4.37, -3.863], [2.185, 8.74, -3.863], [0.0, 8.74, -2.318], [0.0, 13.11, -2.318], [0.0, 4.37, -2.318], [4.37, 8.74, -2.318], [4.37, 13.11, -2.318], [4.37, 4.37, -2.318], [0.0, 10.925, -0.772], [0.0, 2.185, -0.772], [0.0, 6.555, -0.772], [4.37, 10.925, -0.772], [4.37, 2.185, -0.772], [4.37, 6.555, -0.772], [2.185, 6.555, 0.772], [2.185, 10.925, 0.772], [2.185, 2.185, 0.772], [6.555, 6.555, 0.772], [6.555, 10.925, 0.772], [6.555, 2.185, 0.772], [2.185, 8.74, 2.318], [2.185, 0.0, 2.318], [2.185, 4.37, 2.318], [6.555, 8.74, 2.318], [6.555, 0.0, 2.318], [6.555, 4.37, 2.318], [4.37, 4.37, 3.863], [4.37, 8.74, 3.863], [4.37, 13.11, 3.863], [0.0, 4.37, 3.863], [0.0, 8.74, 3.863], [0.0, 13.11, 3.863], [4.37, 6.555, 5.408], [4.37, 10.925, 5.408], [4.37, 2.185, 5.408], [0.0, 6.555, 5.408], [0.0, 10.925, 5.408], [0.0, 2.185, 5.408], [6.584, 2.195, 7.026], [6.54, 6.43, 6.94], [6.563, 11.019, 6.962], [2.135, 2.128, 6.944], [2.208, 6.555, 6.886], [2.182, 11.031, 6.972], [6.792, 8.711, 8.283], [2.134, 4.374, 8.332], [2.34, 8.767, 8.365], [1.992, 13.123, 8.648], [6.649, 4.357, 8.676], [6.346, 0.028, 8.651], [4.26, 3.718, 9.816], [4.715, 8.881, 9.847], [0.083, 8.126, 9.96], [0.263, 5.035, 10.19], [4.022, 0.759, 10.312], [8.512, 13.1, 10.373], [2.518, 8.139, 11.06], [0.256, 10.452, 11.455], [1.131, 2.313, 11.472], [4.266, 11.02, 11.514], [3.22, 5.566, 11.622], [6.273, 1.741, 11.644], [6.784, 6.636, 11.667], [0.661, 6.8, 12.2], [3.705, 2.705, 12.249], [2.054, 12.678, 12.366], [7.76, 4.006, 12.416], [4.763, 8.208, 12.407], [6.824, 11.957, 12.473], [4.303, 0.194, 13.198], [8.212, 0.753, 13.24], [7.181, 8.919, 13.252], [2.377, 9.61, 13.236], [1.28, 4.473, 13.266], [5.256, 5.117, 13.36], [1.064, 12.961, 14.068], [2.967, 6.788, 14.102], [0.096, 11.162, 14.095], [6.867, 10.773, 14.098], [3.916, 8.613, 14.124], [4.909, 10.447, 14.115], [3.944, 2.019, 14.123], [1.983, 1.707, 14.116], [6.853, 4.217, 14.156], [1.02, 6.361, 14.138], [5.899, 2.429, 14.184], [7.79, 6.067, 14.184], [2.545, 11.905, 14.946], [7.394, 7.934, 14.989], [4.505, 12.286, 14.974], [7.408, 1.337, 15.004], [0.633, 8.213, 14.96], [1.562, 10.085, 14.986], [4.452, 5.716, 15.022], [1.562, 3.523, 15.016], [5.419, 7.548, 15.003], [6.475, 12.59, 15.015], [8.334, 3.163, 15.045], [3.535, 3.826, 15.02], [4.125, 0.998, 15.834], [7.057, 9.78, 15.843], [1.227, 5.376, 15.854], [0.23, 0.351, 15.839], [3.11, 9.117, 15.852], [6.025, 4.742, 15.895], [4.658, 11.241, 16.758], [7.574, 6.896, 16.771], [1.748, 2.502, 16.774], [0.732, 10.585, 16.753], [3.632, 6.221, 16.768], [6.568, 1.84, 16.784], [4.24, 3.396, 17.582], [7.16, 12.14, 17.599], [1.321, 7.773, 17.58], [2.358, 12.806, 17.601], [5.266, 8.446, 17.602], [8.179, 4.07, 17.614], [0.386, 12.446, 17.611], [3.291, 8.082, 17.612], [6.209, 3.704, 17.636], [3.316, 1.521, 17.609], [6.224, 10.272, 17.615], [0.392, 5.902, 17.618], [6.764, 0.841, 18.525], [0.929, 9.592, 18.499], [3.845, 5.222, 18.5], [3.84, 11.764, 18.505], [6.744, 7.401, 18.519], [0.92, 3.025, 18.521], [4.792, 0.481, 18.52], [7.698, 9.227, 18.528], [1.871, 4.856, 18.525], [2.9, 9.897, 18.53], [5.815, 5.529, 18.554], [8.731, 1.152, 18.541], [6.406, 2.704, 19.368], [0.58, 11.448, 19.35], [3.492, 7.083, 19.35], [2.496, 2.045, 19.358], [5.4, 10.791, 19.369], [8.307, 6.412, 19.369], [6.938, 12.932, 20.303], [1.109, 8.564, 20.263], [4.013, 4.198, 20.252], [3.019, 12.245, 20.277], [5.936, 7.904, 20.297], [0.096, 3.519, 20.295]]}, "structure_relaxed_in_r2scan": {"lattice_angstrom": [[8.74, 0.0, 0.0], [0.0, 13.11, 0.0], [1.893, -0.391, 37.982]], "species": ["V", "V", "V", "V", "V", "C", "C", "C", "V", "C", "C", "C", "V", "V", "V", "C", "C", "C", "C", "V", "V", "C", "V", "C", "V", "V", "V", "V", "V", "V", "V", "V", "V", "V", "V", "V", "Sb", "Sb", "Sb", "Sb", "Sb", "Sb", "Al", "Al", "Al", "Al", "Al", "Al", "Al", "Sb", "Sb", "Sb", "Sb", "Sb", "Sb", "Al", "Al", "Al", "Al", "Al", "Al", "Sb", "Sb", "Sb", "Sb", "Sb", "Sb", "Al", "Al", "Al", "Al", "Al", "Al", "Sb", "Sb", "Sb", "Sb", "Sb", "Sb", "Al", "Al", "Al", "Al", "Al", "Al", "Sb", "Sb", "Sb", "Sb", "Sb", "Sb", "Al", "Al", "Al", "Al", "Al", "Al", "Sb", "Sb", "Sb", "Sb", "Sb", "Sb", "Al", "Al", "Al", "Al", "Al", "Al", "Sb", "Sb", "Sb", "Sb", "Sb", "Sb", "Al", "Al", "Al", "Al", "Al", "Al", "Sb", "Sb", "Sb", "Sb", "Sb", "Sb", "Al", "Al", "Al", "Al", "Al", "Al", "Al", "Sb", "Sb", "Sb", "Sb", "Sb", "Sb", "V", "V", "V", "V", "V", "V", "V", "V", "V", "V", "V", "V", "C", "V", "V", "C", "C", "V", "C", "V", "C", "C", "V", "V", "V", "C", "C", "C", "V", "C", "C", "C", "V", "V", "V", "V", "V", "V", "V", "V", "V", "V", "V", "V", "V", "V", "V", "V", "V", "V", "V", "V", "V", "V", "C", "C", "C", "C", "C", "C", "C", "C", "C", "C", "C", "C", "V", "V", "V", "V", "V", "V", "V", "V", "V", "V", "V", "V", "V", "V", "V", "V", "V", "V"], "cartesian_positions_angstrom": [[7.568, 1.106, -16.942], [1.736, 9.869, -16.916], [8.569, 6.157, -16.881], [4.651, 5.507, -16.895], [5.685, 10.535, -16.868], [0.821, 1.397, -16.875], [3.702, 3.652, -16.861], [0.762, 7.997, -16.891], [2.791, 1.814, -16.84], [3.707, 10.168, -16.865], [6.611, 12.362, -16.874], [6.606, 5.783, -16.841], [0.397, 3.268, -16.057], [6.205, 7.641, -15.997], [2.295, 6.919, -16.054], [1.302, 5.131, -15.992], [7.175, 2.894, -15.962], [7.168, 9.473, -15.987], [1.362, 11.678, -15.95], [8.129, 11.286, -16.028], [3.324, 12.003, -15.963], [4.243, 7.339, -15.99], [5.207, 2.57, -15.969], [4.274, 0.736, -15.941], [2.862, 4.222, -15.195], [1.038, 0.448, -15.151], [-0.014, 8.525, -15.183], [3.894, 9.205, -15.144], [6.897, 4.74, -15.106], [5.862, 12.888, -15.106], [7.502, 1.61, -14.408], [6.22, 10.045, -14.323], [1.521, 10.519, -14.294], [0.365, 5.364, -14.267], [4.301, 6.484, -14.208], [3.656, 1.369, -14.162], [1.232, 2.67, -13.523], [2.025, 7.902, -13.521], [7.03, 7.13, -13.507], [4.799, 3.9, -13.474], [8.072, 12.063, -13.419], [4.035, 11.431, -13.376], [7.427, 3.602, -12.607], [5.741, 1.242, -12.483], [1.901, 10.832, -11.652], [6.286, 10.81, -11.636], [3.008, 1.877, -11.555], [3.054, 6.542, -11.395], [5.695, 6.674, -11.255], [2.386, 4.222, -10.178], [6.717, 4.441, -10.136], [6.294, 13.076, -10.135], [2.025, 13.005, -10.051], [2.259, 8.727, -9.964], [6.51, 8.801, -9.901], [0.158, 4.395, -8.59], [8.558, 0.046, -8.581], [4.49, 4.288, -8.548], [0.034, 8.724, -8.473], [4.209, 13.047, -8.487], [4.366, 8.792, -8.35], [4.369, 2.144, -6.959], [4.391, 6.495, -6.969], [4.359, 10.957, -6.867], [-0.013, 2.214, -7.003], [0.026, 6.531, -6.961], [-0.02, 10.962, -6.99], [6.555, 10.925, -5.408], [6.555, 2.185, -5.408], [6.555, 6.555, -5.408], [2.185, 10.925, -5.408], [2.185, 2.185, -5.408], [2.185, 6.555, -5.408], [6.555, 0.0, -3.863], [6.555, 4.37, -3.863], [6.555, 8.74, -3.863], [2.185, 0.0, -3.863], [2.185, 4.37, -3.863], [2.185, 8.74, -3.863], [0.0, 8.74, -2.318], [0.0, 13.11, -2.318], [0.0, 4.37, -2.318], [4.37, 8.74, -2.318], [4.37, 13.11, -2.318], [4.37, 4.37, -2.318], [0.0, 10.925, -0.772], [0.0, 2.185, -0.772], [0.0, 6.555, -0.772], [4.37, 10.925, -0.772], [4.37, 2.185, -0.772], [4.37, 6.555, -0.772], [2.185, 6.555, 0.772], [2.185, 10.925, 0.772], [2.185, 2.185, 0.772], [6.555, 6.555, 0.772], [6.555, 10.925, 0.772], [6.555, 2.185, 0.772], [2.185, 8.74, 2.318], [2.185, 0.0, 2.318], [2.185, 4.37, 2.318], [6.555, 8.74, 2.318], [6.555, 0.0, 2.318], [6.555, 4.37, 2.318], [4.37, 4.37, 3.863], [4.37, 8.74, 3.863], [4.37, 13.11, 3.863], [0.0, 4.37, 3.863], [0.0, 8.74, 3.863], [0.0, 13.11, 3.863], [4.37, 6.555, 5.408], [4.37, 10.925, 5.408], [4.37, 2.185, 5.408], [0.0, 6.555, 5.408], [0.0, 10.925, 5.408], [0.0, 2.185, 5.408], [6.584, 2.177, 7.029], [6.54, 6.441, 6.937], [6.559, 11.048, 6.965], [2.128, 2.112, 6.961], [2.213, 6.537, 6.898], [2.186, 11.03, 6.973], [6.824, 8.722, 8.276], [2.151, 4.355, 8.367], [2.376, 8.767, 8.37], [1.945, 13.102, 8.682], [6.645, 4.362, 8.65], [6.297, 0.032, 8.688], [4.291, 3.68, 9.839], [4.78, 8.798, 9.887], [0.122, 8.09, 9.934], [0.237, 5.022, 10.167], [3.954, 0.804, 10.364], [8.478, 13.051, 10.382], [2.526, 8.128, 11.078], [0.222, 10.411, 11.499], [1.096, 2.344, 11.539], [4.229, 10.977, 11.57], [3.235, 5.547, 11.659], [6.248, 1.776, 11.69], [6.773, 6.646, 11.68], [0.645, 6.778, 12.187], [3.655, 2.733, 12.313], [2.123, 12.742, 12.371], [7.799, 4.044, 12.434], [4.75, 8.182, 12.455], [6.861, 11.993, 12.465], [4.314, 0.192, 13.224], [8.208, 0.78, 13.269], [7.148, 8.926, 13.254], [2.332, 9.605, 13.254], [1.319, 4.511, 13.313], [5.292, 5.122, 13.35], [1.054, 12.983, 14.054], [2.956, 6.78, 14.145], [0.072, 11.182, 14.098], [6.85, 10.777, 14.076], [3.884, 8.625, 14.146], [4.891, 10.446, 14.136], [3.948, 2.014, 14.158], [1.98, 1.718, 14.129], [6.852, 4.219, 14.185], [1.009, 6.378, 14.15], [5.893, 2.435, 14.232], [7.776, 6.06, 14.196], [2.526, 11.945, 14.946], [7.386, 7.946, 14.979], [4.502, 12.295, 14.982], [7.426, 1.345, 15.019], [0.613, 8.22, 14.983], [1.561, 10.115, 14.983], [4.474, 5.717, 15.019], [1.565, 3.537, 15.036], [5.413, 7.559, 15.008], [6.467, 12.591, 15.012], [8.33, 3.186, 15.069], [3.524, 3.835, 15.057], [4.135, 1.006, 15.871], [7.052, 9.807, 15.838], [1.222, 5.395, 15.878], [0.267, 0.386, 15.849], [3.118, 9.16, 15.859], [6.044, 4.784, 15.91], [4.644, 11.227, 16.742], [7.558, 6.88, 16.748], [1.735, 2.484, 16.769], [0.714, 10.624, 16.726], [3.619, 6.258, 16.744], [6.552, 1.871, 16.769], [4.227, 3.419, 17.57], [7.147, 12.16, 17.572], [1.309, 7.798, 17.552], [2.362, 12.814, 17.602], [5.263, 8.448, 17.59], [8.182, 4.079, 17.615], [0.379, 12.459, 17.619], [3.28, 8.093, 17.623], [6.203, 3.711, 17.656], [3.307, 1.533, 17.629], [6.214, 10.281, 17.612], [0.386, 5.916, 17.629], [6.783, 0.861, 18.5], [0.95, 9.615, 18.464], [3.863, 5.242, 18.474], [3.862, 11.784, 18.493], [6.767, 7.422, 18.492], [0.941, 3.044, 18.512], [4.805, 0.506, 18.525], [7.71, 9.258, 18.508], [1.883, 4.88, 18.536], [2.922, 9.907, 18.537], [5.836, 5.541, 18.557], [8.752, 1.163, 18.547], [6.431, 2.701, 19.381], [0.612, 11.445, 19.353], [3.51, 7.079, 19.356], [2.527, 2.09, 19.376], [5.434, 10.839, 19.373], [8.336, 6.468, 19.371], [6.925, 12.931, 20.272], [1.083, 8.568, 20.234], [4.007, 4.21, 20.24], [3.047, 12.272, 20.274], [5.948, 7.935, 20.26], [0.108, 3.531, 20.278]]}}], "notes_on_the_results": {"notes": ["the chemical potentials given are in the middle of the range that the two crystals allow; the search could add or remove atoms at those, as if from a reservoir, and the interface energy includes what that gained; had the two crystals been their only source, with pure elements left over, the same cells would give about 1.7 J/m², or less if those elements reacted in turn"]}, "run_times": ["structure search with the learned potential PET-MAD, 2 runs (224 to 241 atoms): 896 to 1,030 s each on 16 vCPUs (AMD EPYC).", "r²SCAN relaxation in our DFT code (224 atoms): 825 s on 60 vCPUs (AMD EPYC).", "r²SCAN single point in our DFT code (224 atoms): 302 s on 60 vCPUs (AMD EPYC)."]}